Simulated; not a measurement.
{"material": "Sb on GaSb(001)", "family": "semiconductors under one contact", "design": {"semiconductor": "GaSb", "face": "(001)", "contact": "Sb"}, "name": "Sb on GaSb(001)", "semiconductor": "GaSb", "semiconductor_face": "(001)", "contact": "Sb", "contact_structure": "arsenic type", "contact_space_group": "R-3m", "spin": "none, so any magnetic order is left out", "terminating_element": null, "segregated_element": null, "method": "Periodic cells of alternating semiconductor and contact, each with two interfaces and its own orientation of the contact, which takes the strain. The learned potential PET-MAD chose each cell's endings and arrangement. Our DFT code then relaxed all but the semiconductor's middle in r²SCAN (PAW, 480 eV). A barrier joins r²SCAN's Fermi level to the bulk's HSE06 band edges through the electrostatic potential in that middle, with spin–orbit coupling in the valence edge. It and the interface energy are means of the cell's two interfaces. The interface energy is against the bulk semiconductor and the strained contact, whose strain energy is the learned potential's, at the chemical potentials given, and against the pure element for any added atoms. A relaxation has settled once its forces are under 0.12 eV/Å and the next step promises under 0.03 eV, or once they are under 0.35 eV/Å and two steps have gained under 0.03 eV.", "check_against_measurements": {"summary": "The calculated electron barriers were compared with 84 published values, for cleanly laid metals and a few silicides on 16 semiconductors, and their difference between two semiconductors under one contact was 0.42 eV off (root mean square), or 0.38 eV without two partly finished cases. Diamond, SiC, GaN and ZnO were then set aside, as their barriers had been 0.6 to 1.2 eV off in separate checks of changing the contact, and on the other eleven it was 0.30 eV off, against 0.58 eV for predicting none, with barriers that were 0.16 eV too low on average, and nearly 0.4 eV on ZnS, ZnTe and CdTe. The difference between two contacts on one III–V crystal was worse than predicting none, and so was that between two nitrides or other such compounds on Si or Ge. On Ge, counting a later comparison, six of the seven contacts that were calculated under 0.35 eV measure 0.49 to 0.60. The ordered alloys, InAs, GaSb, AlSb, AlP, BP, BAs, BeTe, CdSe, the polar faces of CdS, compound contacts on any of these but Si and Ge, hole barriers, interface energies and the effect of changing the face are unchecked.", "properties": {"electron barrier": {"bar": "missed, with an error in a change of 0.42 eV, against a bar of 0.40 and 1.50 for predicting no change, once two partly finished cases are counted", "least_change_taken_as_resolved": "0.45 eV"}}, "failed": {"a barrier's change between two contacts on one III–V crystal": "an error in a change of 0.22 eV, against a bar of 0.40 and 0.17 for predicting no change", "a barrier's change between two nitrides or other such compounds on Si or Ge": "an error in a change of 0.36 eV, against a bar of 0.40 and 0.26 for predicting no change"}}, "notes": ["every interface is clean and at 0 K; the search lets the outer 3 to 4 Å of each crystal mix, which for a reactive metal can take up most or all of the contact, as that may be only 11 Å thick", "the search is short and can miss the lowest arrangement, and the barriers have no image lowering or band bending", "the k-mesh is shifted to leave out the zone's centre, so states at a band's very edge aren't sampled; a negative barrier means that the Fermi level lies in the band, and its size is rough", "VASP supplied the band edges' small steps from the k-mesh to the true extrema, and the spin–orbit shift"], "caution": "Some of these results are doubtful; see the notes after them.", "electron_barrier_eV": 0.24, "hole_barrier_eV": 0.3, "hse06_band_gap_eV": 0.54, "interface_energy_J_per_m2": 0.51, "values_are": "means over the cells", "cells_without_a_result": 0, "barrier_standard_error_eV": 0.2, "barrier_standard_error_is": "from these cells' scatter", "chemical_potentials_against_the_elements_eV": {"Ga": -0.47, "Sb": 0.0}, "cells": [{"contact_face": "(10-11)", "contact_strains_percent": [6.7, -0.1], "area_angstrom2": 75.2, "formula": "Ga36Sb68", "electron_barrier_eV": 0.44, "hole_barrier_eV": 0.1, "interface_energy_J_per_m2": 0.46, "rough_electron_barriers_at_the_semiconductors_upper_and_lower_faces_from_the_field_in_its_middle_eV": [0.51, 0.37], "k_mesh": [4, 4, 1], "largest_force_eV_per_angstrom": 0.067, "relaxation_settled": true, "thickest_mixed_layer_angstrom": 0.0, "contact_atoms": 32, "contact_atoms_over_3.6_angstrom_from_the_semiconductors": 24, "structure_from_the_learned_potential": {"lattice_angstrom": [[8.672, 0.0, 0.0], [0.0, 8.672, 0.0], [-2.357, -4.313, 41.821]], "species": ["Sb", "Sb", "Sb", "Sb", "Sb", "Sb", "Sb", "Sb", "Sb", "Sb", "Sb", "Sb", "Ga", "Ga", "Ga", "Ga", "Sb", "Sb", "Sb", "Sb", "Ga", "Ga", "Ga", "Ga", "Sb", "Sb", "Sb", "Sb", "Ga", "Ga", "Ga", "Ga", "Sb", "Sb", "Sb", "Sb", "Ga", "Ga", "Ga", "Ga", "Sb", "Sb", "Sb", "Sb", "Ga", "Ga", "Ga", "Ga", "Sb", "Sb", "Sb", "Sb", "Ga", "Ga", "Ga", "Ga", "Sb", "Sb", "Sb", "Sb", "Ga", "Ga", "Ga", "Ga", "Sb", "Sb", "Sb", "Sb", "Ga", "Ga", "Ga", "Ga", "Sb", "Sb", "Sb", "Sb", "Ga", "Ga", "Ga", "Ga", "Sb", "Sb", "Sb", "Sb", "Sb", "Sb", "Sb", "Sb", "Sb", "Sb", "Sb", "Sb", "Sb", "Sb", "Sb", "Sb", "Sb", "Sb", "Sb", "Sb", "Sb", "Sb", "Sb", "Sb"], "cartesian_positions_angstrom": [[5.906, 7.442, -16.709], [5.907, 3.106, -16.71], [1.653, 1.171, -16.68], [1.652, 5.508, -16.681], [3.66, 7.784, -14.948], [3.66, 3.45, -14.949], [8.078, 0.716, -14.908], [8.078, 5.052, -14.907], [0.091, 2.714, -13.052], [0.091, 7.051, -13.051], [4.426, 5.849, -13.07], [4.426, 1.515, -13.07], [6.57, 2.27, -11.551], [6.57, 6.606, -11.551], [2.298, 2.096, -11.544], [2.298, 6.432, -11.544], [6.506, 0.081, -9.988], [6.506, 4.418, -9.988], [2.164, 8.616, -9.989], [2.164, 4.28, -9.989], [4.333, 4.385, -8.44], [4.333, 0.049, -8.44], [8.668, 4.288, -8.438], [8.668, 8.624, -8.438], [4.336, 6.545, -6.907], [4.336, 2.209, -6.907], [0.001, 6.464, -6.906], [0.001, 2.128, -6.906], [6.504, 2.168, -5.366], [6.504, 6.504, -5.366], [2.168, 2.168, -5.366], [2.168, 6.504, -5.366], [6.504, 4.336, -3.833], [6.504, 8.672, -3.833], [2.168, 4.336, -3.833], [2.168, 8.672, -3.833], [0.0, 0.0, -2.3], [0.0, 4.336, -2.3], [4.336, 0.0, -2.3], [4.336, 4.336, -2.3], [0.0, 2.168, -0.766], [0.0, 6.504, -0.766], [4.336, 2.168, -0.766], [4.336, 6.504, -0.766], [2.168, 6.504, 0.766], [2.168, 2.168, 0.766], [6.504, 6.504, 0.766], [6.504, 2.168, 0.766], [2.168, 8.672, 2.3], [2.168, 4.336, 2.3], [6.504, 8.672, 2.3], [6.504, 4.336, 2.3], [4.336, 4.336, 3.833], [4.336, 0.0, 3.833], [0.0, 4.336, 3.833], [0.0, 0.0, 3.833], [4.336, 6.504, 5.366], [4.336, 2.168, 5.366], [0.0, 6.504, 5.366], [0.0, 2.168, 5.366], [6.504, 2.136, 6.904], [6.504, 6.472, 6.904], [2.168, 2.196, 6.904], [2.168, 6.532, 6.904], [6.507, 4.299, 8.44], [6.507, 8.635, 8.44], [2.17, 0.032, 8.44], [2.17, 4.369, 8.44], [8.676, 4.342, 9.983], [4.339, 4.321, 9.983], [4.34, 8.657, 9.982], [8.676, 0.006, 9.983], [4.29, 6.486, 11.526], [4.29, 2.15, 11.525], [8.628, 6.511, 11.526], [8.627, 2.175, 11.526], [6.438, 2.515, 13.065], [6.438, 6.851, 13.065], [2.103, 6.149, 13.069], [2.103, 1.813, 13.069], [6.822, 4.745, 14.59], [2.484, 8.258, 14.592], [2.484, 3.921, 14.592], [6.823, 0.409, 14.59], [4.722, 5.179, 16.478], [4.723, 0.845, 16.475], [0.385, 3.47, 16.48], [0.386, 7.804, 16.478], [5.881, 7.469, 18.138], [1.542, 1.185, 18.142], [5.879, 3.13, 18.141], [1.541, 5.523, 18.144], [3.656, 7.584, 19.978], [7.982, 1.051, 19.972], [3.655, 3.248, 19.979], [7.98, 5.386, 19.973], [4.741, 1.082, 21.642], [9.069, 3.227, 21.632], [4.739, 5.418, 21.642], [9.07, 7.564, 21.631], [2.47, 0.984, 23.44], [6.844, 3.308, 23.472], [2.47, 5.319, 23.441], [6.846, 7.642, 23.471]]}, "structure_relaxed_in_r2scan": {"lattice_angstrom": [[8.672, 0.0, 0.0], [0.0, 8.672, 0.0], [-2.497, -4.137, 41.855]], "species": ["Sb", "Sb", "Sb", "Sb", "Sb", "Sb", "Sb", "Sb", "Sb", "Sb", "Sb", "Sb", "Ga", "Ga", "Ga", "Ga", "Sb", "Sb", "Sb", "Sb", "Ga", "Ga", "Ga", "Ga", "Sb", "Sb", "Sb", "Sb", "Ga", "Ga", "Ga", "Ga", "Sb", "Sb", "Sb", "Sb", "Ga", "Ga", "Ga", "Ga", "Sb", "Sb", "Sb", "Sb", "Ga", "Ga", "Ga", "Ga", "Sb", "Sb", "Sb", "Sb", "Ga", "Ga", "Ga", "Ga", "Sb", "Sb", "Sb", "Sb", "Ga", "Ga", "Ga", "Ga", "Sb", "Sb", "Sb", "Sb", "Ga", "Ga", "Ga", "Ga", "Sb", "Sb", "Sb", "Sb", "Ga", "Ga", "Ga", "Ga", "Sb", "Sb", "Sb", "Sb", "Sb", "Sb", "Sb", "Sb", "Sb", "Sb", "Sb", "Sb", "Sb", "Sb", "Sb", "Sb", "Sb", "Sb", "Sb", "Sb", "Sb", "Sb", "Sb", "Sb"], "cartesian_positions_angstrom": [[5.886, 7.261, -16.716], [5.886, 2.925, -16.716], [1.76, 1.063, -16.619], [1.76, 5.399, -16.619], [3.566, 7.479, -15.085], [3.566, 3.143, -15.085], [8.136, 0.66, -14.894], [8.136, 4.996, -14.894], [0.066, 2.711, -13.025], [0.066, 7.047, -13.025], [4.413, 5.726, -13.038], [4.413, 1.39, -13.038], [6.457, 2.393, -11.581], [6.457, 6.729, -11.581], [2.342, 2.154, -11.541], [2.342, 6.49, -11.541], [6.508, 0.181, -9.998], [6.508, 4.517, -9.998], [2.143, 8.663, -9.988], [2.143, 4.327, -9.988], [4.334, 4.414, -8.46], [4.334, 0.078, -8.46], [8.652, 4.309, -8.442], [8.652, 8.645, -8.442], [4.335, 6.567, -6.915], [4.335, 2.231, -6.915], [-0.002, 6.484, -6.905], [-0.002, 2.148, -6.905], [6.504, 2.168, -5.366], [6.504, 6.504, -5.366], [2.168, 2.168, -5.366], [2.168, 6.504, -5.366], [6.504, 4.336, -3.833], [6.504, 8.672, -3.833], [2.168, 4.336, -3.833], [2.168, 8.672, -3.833], [0.0, 0.0, -2.3], [0.0, 4.336, -2.3], [4.336, 0.0, -2.3], [4.336, 4.336, -2.3], [0.0, 2.168, -0.766], [0.0, 6.504, -0.766], [4.336, 2.168, -0.766], [4.336, 6.504, -0.766], [2.168, 6.504, 0.766], [2.168, 2.168, 0.766], [6.504, 6.504, 0.766], [6.504, 2.168, 0.766], [2.168, 8.672, 2.3], [2.168, 4.336, 2.3], [6.504, 8.672, 2.3], [6.504, 4.336, 2.3], [4.336, 4.336, 3.833], [4.336, 0.0, 3.833], [0.0, 4.336, 3.833], [0.0, 0.0, 3.833], [4.336, 6.504, 5.366], [4.336, 2.168, 5.366], [0.0, 6.504, 5.366], [0.0, 2.168, 5.366], [6.505, 2.133, 6.908], [6.505, 6.469, 6.908], [2.168, 2.199, 6.906], [2.168, 6.535, 6.906], [6.516, 4.293, 8.446], [6.516, 8.629, 8.446], [2.176, 0.038, 8.441], [2.176, 4.374, 8.441], [8.688, 4.352, 9.988], [4.347, 4.311, 9.981], [4.347, 8.647, 9.981], [8.688, 0.016, 9.988], [4.31, 6.472, 11.523], [4.31, 2.136, 11.523], [8.648, 6.526, 11.533], [8.648, 2.19, 11.533], [6.456, 2.503, 13.068], [6.456, 6.839, 13.068], [2.131, 6.154, 13.072], [2.131, 1.818, 13.072], [6.838, 4.722, 14.599], [2.506, 8.27, 14.611], [2.506, 3.934, 14.611], [6.838, 0.386, 14.599], [4.732, 5.178, 16.485], [4.732, 0.842, 16.485], [0.407, 3.471, 16.506], [0.407, 7.807, 16.506], [5.896, 7.498, 18.174], [1.535, 1.181, 18.196], [5.896, 3.162, 18.174], [1.535, 5.517, 18.196], [3.71, 7.61, 20.004], [7.945, 0.99, 19.969], [3.71, 3.274, 20.004], [7.945, 5.326, 19.969], [4.78, 1.141, 21.717], [8.97, 3.192, 21.686], [4.78, 5.477, 21.717], [8.97, 7.528, 21.685], [2.444, 0.952, 23.401], [6.756, 3.297, 23.483], [2.444, 5.288, 23.401], [6.756, 7.633, 23.483]]}}, {"contact_face": "(01-12)", "contact_strains_percent": [-0.1, -5.9], "area_angstrom2": 37.6, "formula": "Ga14Sb36", "electron_barrier_eV": 0.04, "hole_barrier_eV": 0.5, "interface_energy_J_per_m2": 0.56, "k_mesh": [4, 4, 1], "largest_force_eV_per_angstrom": 0.097, "relaxation_settled": true, "thickest_mixed_layer_angstrom": 0.0, "contact_atoms": 20, "contact_atoms_over_3.6_angstrom_from_the_semiconductors": 16, "structure_from_the_learned_potential": {"lattice_angstrom": [[4.336, 4.336, 0.0], [-4.336, 4.336, 0.0], [0.002, 3.429, 39.746]], "species": ["Sb", "Sb", "Sb", "Sb", "Sb", "Sb", "Ga", "Ga", "Sb", "Sb", "Ga", "Ga", "Sb", "Sb", "Ga", "Ga", "Sb", "Sb", "Ga", "Ga", "Sb", "Sb", "Ga", "Ga", "Sb", "Sb", "Ga", "Ga", "Sb", "Sb", "Ga", "Ga", "Sb", "Sb", "Sb", "Sb", "Sb", "Sb", "Sb", "Sb", "Sb", "Sb", "Sb", "Sb", "Sb", "Sb", "Sb", "Sb", "Sb", "Sb"], "cartesian_positions_angstrom": [[2.168, 4.334, -12.742], [-2.166, 4.401, -12.828], [0.023, 6.779, -12.963], [-0.02, 2.442, -12.965], [2.165, 3.662, -9.911], [-2.173, 4.989, -9.951], [-0.017, 4.334, -8.485], [-4.327, 4.335, -8.485], [-0.054, 2.166, -6.929], [0.054, 6.502, -6.93], [-2.168, 2.168, -5.366], [2.168, 2.168, -5.366], [-2.168, 4.336, -3.833], [2.168, 4.336, -3.833], [0.0, 0.0, -2.3], [0.0, 4.336, -2.3], [0.0, 2.168, -0.766], [0.0, 6.504, -0.766], [-2.168, 2.168, 0.766], [2.168, 2.168, 0.766], [-2.168, 4.336, 2.3], [2.168, 4.336, 2.3], [0.0, 0.0, 3.833], [0.0, 4.336, 3.833], [0.0, 2.168, 5.366], [0.0, 6.504, 5.366], [-2.168, 2.17, 6.843], [2.168, 2.167, 6.943], [2.167, 4.414, 8.453], [-2.17, 4.259, 8.457], [4.332, 4.325, 10.009], [0.002, 4.322, 10.007], [-0.662, 6.492, 11.451], [0.664, 2.157, 11.454], [-2.161, 4.134, 14.436], [2.176, 4.179, 14.522], [-0.029, 6.555, 14.32], [0.043, 2.219, 14.316], [2.177, 4.226, 17.399], [-2.16, 4.21, 17.342], [0.014, 1.808, 17.594], [0.001, 6.143, 17.594], [0.008, 6.227, 20.512], [0.008, 1.891, 20.51], [-2.162, 3.805, 20.746], [2.175, 3.802, 20.753], [2.17, 3.89, 23.668], [-2.165, 3.88, 23.661], [0.009, 1.473, 23.895], [-0.005, 5.81, 23.892]]}, "structure_relaxed_in_r2scan": {"lattice_angstrom": [[4.336, 4.336, 0.0], [-4.336, 4.336, 0.0], [0.006, 3.833, 39.931]], "species": ["Sb", "Sb", "Sb", "Sb", "Sb", "Sb", "Ga", "Ga", "Sb", "Sb", "Ga", "Ga", "Sb", "Sb", "Ga", "Ga", "Sb", "Sb", "Ga", "Ga", "Sb", "Sb", "Ga", "Ga", "Sb", "Sb", "Ga", "Ga", "Sb", "Sb", "Ga", "Ga", "Sb", "Sb", "Sb", "Sb", "Sb", "Sb", "Sb", "Sb", "Sb", "Sb", "Sb", "Sb", "Sb", "Sb", "Sb", "Sb", "Sb", "Sb"], "cartesian_positions_angstrom": [[2.168, 4.379, -12.682], [-2.168, 4.389, -12.706], [0.01, 6.611, -12.865], [-0.01, 2.275, -12.866], [2.168, 3.695, -9.873], [-2.168, 5.001, -9.882], [0.001, 4.344, -8.47], [-4.337, 4.344, -8.47], [-0.038, 2.174, -6.906], [0.038, 6.51, -6.906], [-2.168, 2.168, -5.366], [2.168, 2.168, -5.366], [-2.168, 4.336, -3.833], [2.168, 4.336, -3.833], [0.0, 0.0, -2.3], [0.0, 4.336, -2.3], [0.0, 2.168, -0.766], [0.0, 6.504, -0.766], [-2.168, 2.168, 0.766], [2.168, 2.168, 0.766], [-2.168, 4.336, 2.3], [2.168, 4.336, 2.3], [0.0, 0.0, 3.833], [0.0, 4.336, 3.833], [0.0, 2.168, 5.366], [0.0, 6.504, 5.366], [-2.168, 2.151, 6.858], [2.168, 2.154, 6.928], [2.168, 4.372, 8.437], [-2.168, 4.264, 8.431], [4.339, 4.311, 9.997], [-0.002, 4.311, 9.997], [-0.654, 6.478, 11.404], [0.655, 2.142, 11.404], [-2.163, 4.221, 14.385], [2.173, 4.243, 14.385], [-0.002, 6.451, 14.219], [0.011, 2.115, 14.22], [2.174, 4.199, 17.364], [-2.163, 4.198, 17.375], [0.015, 1.956, 17.646], [-0.004, 6.292, 17.646], [0.012, 6.272, 20.617], [-0.0, 1.936, 20.617], [-2.162, 4.04, 20.841], [2.174, 4.03, 20.829], [2.174, 4.042, 23.798], [-2.162, 4.017, 23.814], [0.008, 1.791, 24.08], [0.003, 6.127, 24.079]]}}], "notes_on_the_results": {"notes": ["at electron barriers under 0.20 eV the Fermi level is inside r²SCAN's own conduction band, whose electrons may hold the barrier up", "the calculated gap is 0.2 to 0.4 eV narrower than the measured one"]}, "run_times": ["structure search with the learned potential PET-MAD, 2 runs (50 to 104 atoms): 303 to 346 s each on 16 vCPUs (AMD EPYC).", "r²SCAN relaxation in our DFT code, 2 runs (50 to 104 atoms): 58 to 401 s each on 16 vCPUs (AMD EPYC).", "r²SCAN single point in our DFT code (104 atoms): 721 s on 16 vCPUs (AMD EPYC).", "r²SCAN single point in our DFT code (50 atoms): 38 s on 16 vCPUs (AMD EPYC)."]}